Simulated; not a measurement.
{"material": "amorphous TiO₂ on monolayer MoSe₂", "family": "amorphous insulators on monolayer channels", "design": {"channel": "MoSe2", "host": "Ti", "guest": null, "share": 0.5, "nitrogen": 0}, "what": "one periodic stack of amorphous TiO₂ and monolayer MoSe₂, with two interfaces", "formula": "Mo12Ti41H8O86Se24", "method": "A stack is periodic, with one perfect trigonal prismatic sheet of 12 formula units between the two faces of a film of the insulator. The film was melted and quenched alone by the learned potential PET-MAD, with every mass set to 25 u, and four hydrogens on each face, which extra anions balance (two H₂O in an oxide). Restraints kept it within 21 Å, the anions apart, and each hydrogen on an anion near its face. That potential, with D3's dispersion, laid the sheet on the film and set the stack's height. Then r²SCAN+rVV10 relaxed its atoms for up to about eight steps at Γ, and r²SCAN at one other k-point lined up the sheet and the film's middle by the potentials at their atoms. The insulator's edges are medians over 6 cells of the glass alone, which PET-MAD quenched and r²SCAN relaxed. They are from PBE0 with 1/ε∞ of exact exchange, in one snapshot of PET-MAD's zero-point and 300 K vibrations. The sheet is cut from the 2H crystal, as r²SCAN+rVV10 relaxes that. Its edges are the free sheet's in HSE06, each moved as spin–orbit coupling moves r²SCAN's. The code is our DFT code, but for the crystal, the spin–orbit shifts and the glass's ε∞, which are VASP's.", "check_against_measurements": {"summary": "This method failed its check, against 20 barriers for holes by photoemission on MoS₂ and WS₂ of one or more layers. A change of insulator was 1.31 eV off (root mean square), where 0.5 was allowed and predicting no change gives 1.28. The values were 1.0 eV off, and the worst, one each of TiO₂ and ZnO, 2.5 eV. Three changes of channel on silica were 0.95 eV off, against 0.57. Six conduction edges by internal photoemission were from 0.4 eV too low to 1.4 eV too high. These figures are from before hydrogen was tethered to the anions in the melt. The channel's gap, which the barrier for electrons subtracts, is unchecked, as are the density, the permittivity and the bonds.", "properties": {}}, "caveats": ["The barriers rest on the dipoles of the film's faces, which the potential and the assumed amount of hydrogen set, and the standard errors leave that out. The potential feels no long-range field, and nothing keeps a film unpolarised. So a stack's barriers are for the film's middle, between faces whose own can differ by 2 eV. An insulator that is grown on a sheet may meet it quite differently, and its screening of the sheet's gap isn't included.", "A stack has a gap if r²SCAN gives it over 0.3 eV at its one k-point. The others are averaged in, and the mean is unsound if they are the majority.", "By our own rule, a cell is partly crystallised if its cations' strongest Bragg peak is over half a perfect crystal's. Glassy ones have 0.15 to 0.4 of it, and some lie between.", "The hybrid's gaps of these glasses can miss those of real films by about 2 eV either way. Silica's is 9.9 eV against a measured 8.9 (Afanas'ev and Stesmans, 2000).", "The quick quench leaves defects in some films, such as molecules of water, or silicon with under four anions."], "this_stack": {"electron_barrier_ev": 0.082, "hole_barrier_ev": 2.78, "r2scan_gap_at_one_k_point_ev": 1.317}, "mean_of_all_stacks": {"electron_barrier_ev": -0.024, "hole_barrier_ev": 2.886, "percent_with_a_gap": 100.0}, "partly_crystallised": false, "strongest_bragg_peak_of_the_cations": 0.186, "closest_pair_across_without_hydrogen": {"atoms": "Se–O", "angstrom": 3.06}, "hydrogens_on_no_anion": 0, "quench_ps": 14.1, "structure_from_learned_potential": {"lattice_angstrom": [[11.46, 0.0, 0.0], [-5.73, 9.924, 0.0], [0.0, 0.0, 24.443]], "sites_fractional": [["Mo", 0.1803, 0.6669, 0.0616], ["Se", 0.8474, 0.3328, 0.9934], ["Se", 0.8457, 0.3319, 0.1286], ["Mo", 0.3459, 0.9992, 0.0617], ["Se", 0.0129, 0.6661, 0.9937], ["Se", 0.0126, 0.6654, 0.1289], ["Mo", 0.178, 0.1644, 0.0627], ["Se", 0.8463, 0.8325, 0.9938], ["Se", 0.8464, 0.8331, 0.1292], ["Mo", 0.3485, 0.4995, 0.0618], ["Se", 0.0136, 0.1657, 0.994], ["Se", 0.0118, 0.1665, 0.13], ["Mo", 0.5131, 0.8325, 0.0614], ["Se", 0.182, 0.5006, 0.9949], ["Se", 0.1818, 0.4998, 0.1283], ["Mo", 0.5132, 0.3317, 0.0623], ["Se", 0.1791, 0.9993, 0.9942], ["Se", 0.1788, 0.9979, 0.1298], ["Mo", 0.6798, 0.6661, 0.0616], ["Se", 0.3454, 0.3294, 0.9961], ["Se", 0.3461, 0.3323, 0.13], ["Mo", 0.8466, 0.9995, 0.0616], ["Se", 0.5135, 0.6659, 0.9937], ["Se", 0.5137, 0.6667, 0.1294], ["Mo", 0.6794, 0.1657, 0.061], ["Se", 0.3463, 0.833, 0.9937], ["Se", 0.3464, 0.8326, 0.1292], ["Mo", 0.8459, 0.4987, 0.0613], ["Se", 0.5123, 0.1659, 0.9938], ["Se", 0.5133, 0.1651, 0.1293], ["Mo", 0.0128, 0.8328, 0.0616], ["Se", 0.6785, 0.4986, 0.9941], ["Se", 0.6803, 0.4996, 0.1294], ["Mo", 0.0133, 0.3323, 0.0617], ["Se", 0.6797, 0.9986, 0.9937], ["Se", 0.6796, 0.9997, 0.1288], ["Ti", 0.4756, 0.5298, 0.6667], ["O", 0.3232, 0.732, 0.3631], ["O", 0.4951, 0.3962, 0.7056], ["O", 0.9278, 0.9831, 0.7529], ["O", 0.0631, 0.6852, 0.748], ["Ti", 0.0419, 0.1552, 0.3618], ["O", 0.4582, 0.1853, 0.8], ["O", 0.3785, 0.9972, 0.4009], ["O", 0.4585, 0.971, 0.7309], ["O", 0.3721, 0.4462, 0.8857], ["Ti", 0.0372, 0.5093, 0.4769], ["Ti", 0.0271, 0.3962, 0.2998], ["O", 0.3323, 0.4932, 0.5265], ["Ti", 0.3868, 0.8482, 0.6728], ["O", 0.1176, 0.0038, 0.821], ["Ti", 0.2372, 0.4583, 0.8218], ["O", 0.1528, 0.5703, 0.538], ["O", 0.01, 0.2298, 0.3016], ["Ti", 0.6908, 0.9685, 0.6192], ["Ti", 0.1613, 0.3322, 0.4964], ["Ti", 0.5411, 0.3574, 0.7741], ["O", 0.931, 0.417, 0.6902], ["Ti", 0.519, 0.5491, 0.5423], ["O", 0.5288, 0.6503, 0.7205], ["O", 0.5586, 0.0464, 0.5884], ["Ti", 0.3725, 0.9517, 0.5597], ["O", 0.7133, 0.4889, 0.6466], ["O", 0.9547, 0.1504, 0.8158], ["O", 0.1845, 0.8394, 0.5383], ["O", 0.3834, 0.1669, 0.6539], ["O", 0.1444, 0.9776, 0.4579], ["Ti", 0.7838, 0.8181, 0.5412], ["O", 0.8516, 0.3918, 0.5822], ["O", 0.7783, 0.2004, 0.7657], ["O", 0.6737, 0.7251, 0.3808], ["O", 0.3985, 0.7078, 0.454], ["O", 0.012, 0.2475, 0.6724], ["O", 0.1709, 0.4855, 0.4417], ["Ti", 0.8861, 0.1464, 0.4653], ["Ti", 0.0363, 0.7829, 0.4818], ["O", 0.9685, 0.8783, 0.5341], ["O", 0.4779, 0.4123, 0.5952], ["Ti", 0.1623, 0.2568, 0.6507], ["O", 0.6872, 0.7285, 0.8239], ["O", 0.6541, 0.8927, 0.547], ["Ti", 0.131, 0.068, 0.5307], ["O", 0.221, 0.9612, 0.7379], ["Ti", 0.5658, 0.8441, 0.4764], ["Ti", 0.8665, 0.8762, 0.6896], ["O", 0.9816, 0.6642, 0.6254], ["O", 0.1359, 0.8717, 0.3479], ["Ti", 0.5658, 0.0943, 0.4295], ["Ti", 0.7046, 0.2056, 0.5593], ["Ti", 0.0958, 0.8279, 0.7959], ["O", 0.4776, 0.6324, 0.6033], ["O", 0.7287, 0.6383, 0.5588], ["O", 0.9443, 0.9702, 0.3594], ["O", 0.2941, 0.4466, 0.6613], ["O", 0.9692, 0.6216, 0.5233], ["Ti", 0.8305, 0.8502, 0.4079], ["O", 0.1404, 0.7153, 0.4431], ["Ti", 0.3242, 0.8147, 0.4242], ["Ti", 0.1253, 0.6901, 0.5827], ["O", 0.803, 0.9387, 0.4671], ["O", 0.2546, 0.8661, 0.8264], ["Ti", 0.2815, 0.5574, 0.5908], ["O", 0.6366, 0.2439, 0.682], ["Ti", 0.3022, 0.5687, 0.3885], ["Ti", 0.4523, 0.2652, 0.5174], ["O", 0.2059, 0.1508, 0.3579], ["O", 0.7956, 0.7145, 0.7265], ["O", 0.6398, 0.9196, 0.7885], ["O", 0.6689, 0.4791, 0.383], ["Ti", 0.7723, 0.3977, 0.3818], ["O", 0.2748, 0.9097, 0.6364], ["O", 0.2699, 0.2442, 0.5058], ["O", 0.1534, 0.1141, 0.6059], ["Ti", 0.1094, 0.5729, 0.7173], ["O", 0.511, 0.2075, 0.4645], ["O", 0.0375, 0.4581, 0.2305], ["Ti", 0.5522, 0.7333, 0.7883], ["Ti", 0.5447, 0.3114, 0.6419], ["O", 0.9667, 0.6796, 0.2799], ["O", 0.4421, 0.9241, 0.4946], ["O", 0.1347, 0.4774, 0.7692], ["O", 0.718, 0.1497, 0.4887], ["O", 0.567, 0.4819, 0.8201], ["Ti", 0.099, 0.1237, 0.7837], ["Ti", 0.3707, 0.0069, 0.7804], ["O", 0.8923, 0.7447, 0.4375], ["O", 0.1889, 0.4828, 0.3314], ["O", 0.8717, 0.1478, 0.3961], ["O", 0.6102, 0.6956, 0.4871], ["O", 0.5964, 0.2896, 0.5669], ["O", 0.5444, 0.8591, 0.656], ["O", 0.019, 0.1321, 0.519], ["O", 0.023, 0.9036, 0.6669], ["Ti", 0.826, 0.5507, 0.5923], ["Ti", 0.2206, 0.0162, 0.3878], ["Ti", 0.5861, 0.5594, 0.4175], ["O", 0.982, 0.3273, 0.4979], ["Ti", 0.7748, 0.331, 0.7276], ["Ti", 0.2099, 0.0239, 0.6659], ["O", 0.1277, 0.3492, 0.5834], ["O", 0.8733, 0.4468, 0.4416], ["O", 0.3375, 0.0858, 0.5459], ["O", 0.3916, 0.6324, 0.8204], ["Ti", 0.7645, 0.6375, 0.7939], ["O", 0.7924, 0.8682, 0.6145], ["O", 0.2924, 0.6972, 0.7084], ["O", 0.4229, 0.5072, 0.3907], ["O", 0.7315, 0.4423, 0.7692], ["O", 0.0984, 0.2392, 0.4311], ["O", 0.1033, 0.4024, 0.8743], ["O", 0.9001, 0.4367, 0.3284], ["O", 0.3246, 0.7494, 0.5944], ["O", 0.8162, 0.1639, 0.6003], ["O", 0.1784, 0.1615, 0.7095], ["O", 0.6605, 0.2151, 0.3784], ["O", 0.5293, 0.4439, 0.4851], ["O", 0.1247, 0.5393, 0.6355], ["Ti", 0.7978, 0.0511, 0.7623], ["O", 0.7823, 0.0024, 0.689], ["O", 0.5855, 0.9437, 0.4154], ["Ti", 0.9752, 0.349, 0.6211], ["O", 0.9252, 0.7169, 0.8275], ["O", 0.2298, 0.3015, 0.8023], ["H", 0.0322, 0.5391, 0.2259], ["H", 0.8858, 0.6827, 0.2726], ["H", 0.0715, 0.8045, 0.3218], ["H", 0.937, 0.5944, 0.2994], ["H", 0.977, 0.2361, 0.8325], ["H", 0.3414, 0.3511, 0.8886], ["H", 0.4577, 0.48, 0.8648], ["H", 0.1164, 0.3693, 0.9086]]}, "structure_after_r2scan": {"lattice_angstrom": [[11.46, 0.0, 0.0], [-5.73, 9.924, 0.0], [0.0, 0.0, 24.443]], "sites_fractional": [["Mo", 0.1942, 0.628, 0.0604], ["Se", 0.8605, 0.2934, 0.9919], ["Se", 0.8583, 0.2921, 0.1278], ["Mo", 0.36, 0.9603, 0.0599], ["Se", 0.0273, 0.6274, 0.992], ["Se", 0.0267, 0.6277, 0.1274], ["Mo", 0.1931, 0.1264, 0.0605], ["Se", 0.8605, 0.7942, 0.9917], ["Se", 0.8606, 0.7943, 0.128], ["Mo", 0.3621, 0.4605, 0.0601], ["Se", 0.0275, 0.1279, 0.9921], ["Se", 0.0265, 0.1266, 0.1285], ["Mo", 0.5269, 0.7936, 0.06], ["Se", 0.1939, 0.4605, 0.994], ["Se", 0.1957, 0.4607, 0.128], ["Mo", 0.5276, 0.2932, 0.0601], ["Se", 0.1933, 0.9607, 0.9918], ["Se", 0.1936, 0.9601, 0.1282], ["Mo", 0.6943, 0.6276, 0.06], ["Se", 0.3603, 0.292, 0.9928], ["Se", 0.3609, 0.2934, 0.1282], ["Mo", 0.8605, 0.9607, 0.0599], ["Se", 0.5281, 0.6275, 0.9921], ["Se", 0.5278, 0.6275, 0.1281], ["Mo", 0.693, 0.1263, 0.0595], ["Se", 0.3601, 0.7936, 0.9918], ["Se", 0.3608, 0.7944, 0.1282], ["Mo", 0.8603, 0.46, 0.0599], ["Se", 0.5265, 0.1266, 0.9916], ["Se", 0.527, 0.1264, 0.1279], ["Mo", 0.027, 0.7943, 0.0598], ["Se", 0.6939, 0.4605, 0.9919], ["Se", 0.6941, 0.4605, 0.1279], ["Mo", 0.0264, 0.2932, 0.0608], ["Se", 0.6934, 0.9596, 0.9917], ["Se", 0.6935, 0.9604, 0.1278], ["Ti", 0.4681, 0.5422, 0.6671], ["O", 0.321, 0.7429, 0.3639], ["O", 0.4907, 0.4097, 0.7066], ["O", 0.9207, 0.996, 0.7534], ["O", 0.0527, 0.6943, 0.7494], ["Ti", 0.0628, 0.1726, 0.364], ["O", 0.4471, 0.1946, 0.8011], ["O", 0.3754, 0.0014, 0.4002], ["O", 0.4531, 0.9804, 0.7349], ["O", 0.3528, 0.4596, 0.8881], ["Ti", 0.0312, 0.5185, 0.4766], ["Ti", 0.0298, 0.4023, 0.2993], ["O", 0.3256, 0.5007, 0.5262], ["Ti", 0.3801, 0.862, 0.6759], ["O", 0.1115, 0.0153, 0.8205], ["Ti", 0.2282, 0.4695, 0.821], ["O", 0.1476, 0.5771, 0.5374], ["O", 0.0158, 0.2362, 0.3056], ["Ti", 0.6819, 0.977, 0.6213], ["Ti", 0.1659, 0.3419, 0.4889], ["Ti", 0.5286, 0.3682, 0.7768], ["O", 0.921, 0.4257, 0.6894], ["Ti", 0.5114, 0.5589, 0.5429], ["O", 0.5264, 0.6652, 0.7206], ["O", 0.5508, 0.0549, 0.59], ["Ti", 0.3674, 0.9575, 0.5611], ["O", 0.7138, 0.4929, 0.6496], ["O", 0.9482, 0.1633, 0.8167], ["O", 0.1751, 0.8496, 0.5419], ["O", 0.3705, 0.1822, 0.6526], ["O", 0.1436, 0.9841, 0.4578], ["Ti", 0.7805, 0.827, 0.5436], ["O", 0.8469, 0.3989, 0.5805], ["O", 0.7722, 0.2151, 0.7652], ["O", 0.6785, 0.7435, 0.3826], ["O", 0.3982, 0.7187, 0.4544], ["O", 0.0058, 0.2559, 0.6752], ["O", 0.1629, 0.5134, 0.4358], ["Ti", 0.8731, 0.1485, 0.4744], ["Ti", 0.0313, 0.7937, 0.4838], ["O", 0.9665, 0.8942, 0.5358], ["O", 0.48, 0.4319, 0.5987], ["Ti", 0.1556, 0.2663, 0.6506], ["O", 0.6784, 0.7392, 0.8239], ["O", 0.6443, 0.8994, 0.5489], ["Ti", 0.1399, 0.0783, 0.5308], ["O", 0.2143, 0.9678, 0.7387], ["Ti", 0.5643, 0.8528, 0.4781], ["Ti", 0.8592, 0.8875, 0.6913], ["O", 0.9753, 0.671, 0.6267], ["O", 0.1297, 0.8651, 0.347], ["Ti", 0.5612, 0.1024, 0.4282], ["Ti", 0.6975, 0.2167, 0.5615], ["Ti", 0.0854, 0.8366, 0.7977], ["O", 0.4673, 0.643, 0.6032], ["O", 0.7252, 0.6484, 0.5618], ["O", 0.9646, 0.9853, 0.367], ["O", 0.2866, 0.4565, 0.6621], ["O", 0.964, 0.6298, 0.5246], ["Ti", 0.8335, 0.8667, 0.4113], ["O", 0.1344, 0.7289, 0.4454], ["Ti", 0.3175, 0.8198, 0.4264], ["Ti", 0.1153, 0.6938, 0.5826], ["O", 0.7961, 0.9438, 0.4725], ["O", 0.2435, 0.8742, 0.8284], ["Ti", 0.2726, 0.565, 0.5908], ["O", 0.6254, 0.2472, 0.6818], ["Ti", 0.3003, 0.5788, 0.3855], ["Ti", 0.452, 0.2751, 0.5163], ["O", 0.2191, 0.1546, 0.3541], ["O", 0.7904, 0.7255, 0.7274], ["O", 0.6355, 0.9335, 0.7903], ["O", 0.6707, 0.4917, 0.3829], ["Ti", 0.7725, 0.4082, 0.3809], ["O", 0.2772, 0.9286, 0.6382], ["O", 0.273, 0.255, 0.508], ["O", 0.1427, 0.1229, 0.6047], ["Ti", 0.0989, 0.5831, 0.7172], ["O", 0.509, 0.2156, 0.464], ["O", 0.0317, 0.4477, 0.229], ["Ti", 0.5448, 0.7461, 0.7884], ["Ti", 0.5352, 0.3213, 0.6444], ["O", 0.9791, 0.6834, 0.2726], ["O", 0.4354, 0.9321, 0.4948], ["O", 0.1253, 0.4853, 0.7667], ["O", 0.712, 0.1634, 0.4913], ["O", 0.5538, 0.4922, 0.8225], ["Ti", 0.0923, 0.1366, 0.7844], ["Ti", 0.3614, 0.0154, 0.7834], ["O", 0.8813, 0.7521, 0.4425], ["O", 0.1976, 0.4984, 0.3255], ["O", 0.9044, 0.1631, 0.4062], ["O", 0.6076, 0.7037, 0.489], ["O", 0.5883, 0.2994, 0.5685], ["O", 0.5341, 0.8663, 0.6571], ["O", 0.0299, 0.1482, 0.5065], ["O", 0.0157, 0.9133, 0.6675], ["Ti", 0.8188, 0.5572, 0.5936], ["Ti", 0.2135, 0.0131, 0.3857], ["Ti", 0.591, 0.5751, 0.4184], ["O", 0.9885, 0.3363, 0.4939], ["Ti", 0.7638, 0.3427, 0.727], ["Ti", 0.2007, 0.0317, 0.6684], ["O", 0.1176, 0.3566, 0.5863], ["O", 0.8649, 0.4531, 0.4426], ["O", 0.3317, 0.0933, 0.5453], ["O", 0.382, 0.6422, 0.8185], ["Ti", 0.7549, 0.6469, 0.7951], ["O", 0.7865, 0.8804, 0.6162], ["O", 0.2821, 0.7081, 0.7086], ["O", 0.4305, 0.5271, 0.3912], ["O", 0.7183, 0.4505, 0.7702], ["O", 0.165, 0.3004, 0.4196], ["O", 0.0916, 0.4156, 0.8717], ["O", 0.9049, 0.4446, 0.3295], ["O", 0.3149, 0.7594, 0.5941], ["O", 0.8113, 0.1712, 0.5995], ["O", 0.1698, 0.1683, 0.71], ["O", 0.6627, 0.2244, 0.3786], ["O", 0.5273, 0.4547, 0.4864], ["O", 0.1173, 0.5477, 0.6355], ["Ti", 0.7919, 0.0652, 0.764], ["O", 0.7727, 0.0131, 0.6903], ["O", 0.5958, 0.9608, 0.4186], ["Ti", 0.9686, 0.3548, 0.6233], ["O", 0.9146, 0.7264, 0.8289], ["O", 0.2253, 0.3148, 0.8007], ["H", 0.0324, 0.5294, 0.2181], ["H", 0.9041, 0.6892, 0.258], ["H", 0.0729, 0.8045, 0.3171], ["H", 0.9401, 0.5977, 0.2924], ["H", 0.9717, 0.2469, 0.8362], ["H", 0.3192, 0.3658, 0.897], ["H", 0.4396, 0.4879, 0.8694], ["H", 0.114, 0.4277, 0.9102]]}, "definitions": "The barrier for holes is the channel's valence edge less the insulator's, and that for electrons is the insulator's conduction edge less the channel's. By our own rule, the glass's valence edge passes over one filled level for every 20 anions, which in oxides usually puts it 0.2 to 0.7 eV under the highest, and with nitrogen can put it further. Its conduction edge passes over up to as many empty levels that are spread over fewer than ten atoms.", "run_times": ["r²SCAN and HSE06 on the channel in our DFT code, 2 runs (3 to 12 atoms): 10 to 58 s each on 16 vCPUs (AMD EPYC).", "melt, quench and vibrations of the glass with PET-MAD, 6 runs (105 atoms): 1,273 to 3,228 s each on 4 vCPUs (AMD EPYC, Intel Xeon).", "r²SCAN relaxation of the glass in our DFT code, 6 runs (105 atoms): 143 to 1,404 s each on 16 vCPUs (AMD EPYC, Intel Xeon).", "levels of the glass in our DFT code, once with HSE06 and twice with dielectric-dependent PBE0, 6 runs (105 atoms): 282 to 732 s each on 16 vCPUs (AMD EPYC).", "melt and quench of the film with PET-MAD, 16 runs (135 atoms): 877 to 2,241 s each on 4 vCPUs (AMD EPYC, Intel Xeon).", "relaxation of the sheet on the film with PET-MAD and D3, 16 runs (171 atoms): 319 to 635 s each on 4 vCPUs (AMD EPYC, Intel Xeon).", "r²SCAN+rVV10 relaxation of the stack in our DFT code, 16 runs (171 atoms): 70 to 280 s each on 16 vCPUs (AMD EPYC, Intel Xeon)."]}